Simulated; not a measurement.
{"formula": "Sc2Au8Ga", "space_group": "Immm", "property": "optical response and colour of a metal", "method": {"name": "r²SCAN", "program": "dft", "known_error": "In our tests on 21 metals, its reflectance near 633 nm missed the measured one by 4 percentage points in the median, but by 19 to 28 in copper, TiN and AuAl₂, and in an earlier test by 38 in VN."}, "notes": ["The spectrum is that of independent particles, without local fields or spin–orbit coupling. The free electrons' damping isn't calculated, but taken as 0.1 eV. The transitions between bands are smeared by 0.1 eV, and their lifetimes, which would smooth peaks and dips, are left out.", "A reflectance is a flat surface's at normal incidence, and the colour is that of its mirror reflection in daylight. They and ε are means over polarisations. The film is free-standing and has that mean ε, and the sunlight is AM1.5G. The sphere is far smaller than the wavelength, and a value for a range is a mean over photon energy.", "r²SCAN puts the filled d bands of Au too high, so any transitions from them begin too low, in a true metal by some tenths of an eV.", "The lowest plasmon is taken as the first energy at which ε₁ rises through zero with an ε₂ under 2, or under 5 if that zero is sharp. The strongest peak of energy loss can lie far higher. Over 8 eV ε₁ often grazes zero, so the plasmon can be many eV wide, and another zero could have counted. Its energy hasn't been tested against measurement."], "values": {"unscreened_plasma_energy_of_free_electrons_eV": 4.63, "least_unscreened_plasma_energy_over_polarisations_eV": 3.1, "polarisation_of_plasmon_and_onset": "along a", "lowest_plasmon_eV": 11.57, "interband_onset_eV": null, "reflectance_percent": {"450 nm": 53, "550 nm": 62, "633 nm": 65, "650 nm": 66}, "permittivity_at_633_nm": {"ε1": -8.4, "ε2": 21}, "interband_ε2": {"0.5 eV": 57, "0.75 eV": 41, "1 eV": 49, "1.25 eV": 34, "1.5 eV": 31, "2 eV": 20, "3 eV": 10, "5 eV": 7.2}, "plasmonic_quality_−ε1/ε2_at_633_nm": 0.41, "colour_CIELAB": {"L*": 83, "a*": 0, "b*": 8, "C*": 8}, "sunlight_absorbed_by_an_opaque_piece_percent": 36, "daylight_through_a_10_nm_film_percent": 24, "width_of_hyperbolic_range_eV": 0.0, "absorption_of_a_small_sphere_in_water_um2_per_um3": {"400 to 700 nm": 19, "700 to 1350 nm": 4.1}, "mean_interband_ε2_from_800_to_2500_nm": 41}, "structure": {"cell": {"a": 4.743, "b": 6.501, "c": 12.938}, "sites": [["Sc", "4i", 0, 0, 0.1988], ["Au", "4g", 0, 0.2204, 0], ["Au", "4j", 0.5, 0, 0.3247], ["Au", "8l", 0, 0.2826, 0.3679], ["Ga", "2c", 0.5, 0.5, 0]], "relaxed_in": "r²SCAN", "starting_structure": "a calculated one from the Alexandria database"}, "ground_state": {"method": "r²SCAN", "program": "dft", "energy_above_hull_meV_per_atom": 63, "magnetic_order": "none"}, "notes_on_the_results": {"notes": ["The free electrons' plasma energy is 4.63 eV (5.4 along a, 5.0 along b and 3.1 along c). The plasmon is given for light polarised along a, where the crystal conducts best. That polarisation's ε₁ first rises through zero at 3.24 eV, but with an ε₂ of 9.7 that is too damped to count as a plasmon. The lowest zero that is sharp, or has little loss, is the plasmon at 11.57 eV.", "For light polarised along a, the ε₂ of the transitions between bands is already over 1 at 0.3 eV, the lowest energy that is looked at, so no onset is given. A clear window, in which it stays under 1 just above the plasmon, is looked for only where the plasmon lies under 5 eV.", "At 633 nm, by axis, ε is −11 + 17i along a, −15 + 17i along b and 0.69 + 27i along c. Depending on the polarisation, it reflects 67% along a, 71% along b and 58% along c, a contrast of 13 points.", "The absorption of a small sphere of it in water has no strong, clear peak between 0.5 and 5 eV, but rises to 72 μm² per μm³ by 5 eV. The sphere's plasmon needs ε₁ near −3.5 and a small ε₂.", "From 0.38 eV to 1.03 eV, ε₁ is negative for one polarisation and positive for another, and that is the widest of several such stretches. But to count as hyperbolic it has to be larger in size than ε₂ in both, and no such range is 0.05 eV wide. Within that stretch it comes nearest at 0.84 eV, where ε is −32 + 31i along a, −3.3 + 53i along b and 19 + 57i along c."]}, "run_times": {"this_property": ["r²SCAN single point with independent-particle optics (11 atoms, 320 k-points, 160-point k-mesh for the optics, 165 bands, k·p interpolation between the k-points): 2.5 min on 4 vCPUs (Intel Xeon)."]}}